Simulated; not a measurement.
{"formula": "Nb2Co2Pd", "space_group": "P4/mbm", "property": "magnetic ground state among collinear orders", "method": {"name": "r²SCAN", "program": "dft", "known_error": "On metals of V to Ni other than oxides and halides in our tests, it told rightly whether a magnet has a net moment or is an antiferromagnet in 82 of 96, made strong magnets' net moments 14% too large on average, and gave moments to 13 of 22 that have no magnetic order. Its competing phases and elements may have used any of our builds. Put on one zero, their energies agreed within 0.13 meV per atom in nine of ten, but about one magnetic run in fifty ended in another state."}, "notes": ["The moments are spins alone, and a site's is that within a sphere whose radius is about 0.4 of its atom's shortest bond.", "r²SCAN puts the magnetic metals Cr, Fe and Co too low in energy beside many of their compounds, so one that has been made can seem unstable, most of all where that element is among its competing phases.", "Plain r²SCAN's moments in the antiferromagnetic metals that we tested were about right where the measured ones are large, but 1 to 2 μB too high where those are about 2 μB or less. Plain r²SCAN also gives moments, small or large, to many metals that have no magnetic order."], "caution": "Some of these results are doubtful; see the notes after them.", "structure": {"cell": {"a": 6.906, "c": 2.988}, "sites": [["Nb", "4g", 0.1704, 0.6704, 0], ["Co", "4h", 0.3696, 0.8696, 0.5], ["Pd", "2b", 0, 0, 0.5]], "relaxed_in": "r²SCAN", "starting_structure": "a calculated one from the Alexandria database"}, "values": {"magnetic_order": "antiferromagnetic", "kind_of_order_is_decided_in_this_method": true, "net_moment_μB_per_formula_unit": 0.0, "site_moments_μB": {"Co": [0.76, -0.76]}, "list_of_orders": [{"order": "the ground state's order (spins opposed in none of the Co–Co pairs at 2.53 Å, none at 2.99 Å, all at 3.82 Å and none at 5.40 Å)", "energy_meV_per_magnetic_atom": -15.9}, {"order": "spins opposed in half of the Co–Co pairs at 2.53 Å, none at 2.99 Å, half at 3.82 Å and half at 5.40 Å (0.4 to 0.8 μB on Co)", "energy_meV_per_magnetic_atom": -6.7}, {"order": "spins opposed in none of the Co–Co pairs at 2.53 Å, none at 2.99 Å, half at 3.82 Å and all at 5.40 Å (0.6 μB on Co)", "energy_meV_per_magnetic_atom": -6.4}, {"order": "spins opposed in all of the Co–Co pairs at 2.53 Å, none at 2.99 Å, half at 3.82 Å and none at 5.40 Å", "energy_meV_per_magnetic_atom": -5.5}, {"order": "parallel spins (0.5 μB on Co)", "energy_meV_per_magnetic_atom": 0}]}, "ground_state": {"method": "r²SCAN", "program": "dft", "energy_above_hull_meV_per_atom": 51}, "notes_on_the_results": {"notes": ["By their coarse meshes of k-points, the list's energies can be several meV off.", "Spins are parallel out to 2.99 Å, and opposed in all of the Co–Co pairs at 3.83 Å and in none at 3.93 Å. The spins form (100) layers 1.6 to 1.8 Å apart, two up and two down.", "This is the lowest state found from 12 collinear starts. The list's distances and energies, per Co, are from rougher runs with fewer k-points, on the structure relaxed from parallel spins. With the two compared states relaxed and with the full k-points, this state lies 14.7 meV per Co below parallel spins. The list leaves out further states, from −5.3 up."]}}